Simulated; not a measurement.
{"material": "amorphous SiO₂/largely crystalline HfO₂ with an oxide layer of 50% Al and 50% Lu", "family": "dipole layers between amorphous silica and largely crystalline hafnia", "design": {"dopant": "Al", "codopant": "Lu", "share": 50}, "added_cations_1e14_per_cm2": {"Al": 3.63, "Lu": 3.63}, "method": "Learned potentials made this structure. NEP89 quenched the two films, and PET-MAD relaxed them, and then, with every mass set to 25 u, melted the middle of the stack at 5000 K, held it at 3200 K for 4.5 ps, cooled it to 1400 K in 9 ps and then to 100 K, and relaxed it. r²SCAN at 500 eV (PAW, Γ point, dipole correction) then relaxed it for up to 12 steps, towards 0.12 eV/Å. Atoms tagged 0 stayed where the potentials put them, and those tagged 2 moved as one body. The undoped stacks' and crystalline oxides' values were calculated beforehand in the DFT code, with the same PAW files. A threshold shift is the vacuum step of a blank, which is the same stack with a layer of HfO₂, less this stack's.", "check_against_measurements": "This method missed its check: for six elements, differences between mean shifts were 0.32 V off, where 0.25 was allowed and predicting no change gives 0.44. That supports a large change's direction, and not its size. The other quantities are unchecked. Measured with Al alone, in other stacks: +40 mV for each 10¹⁴/cm² (Suarez-Segovia et al., IEEE Electron Device Letters), and +0.12 V for 0.56 nm of its oxide (Zheng et al., IEEE Transactions on Electron Devices, 2022). No measured shift was compared for Lu.", "limits": "There is no silicon channel, gate metal or fixed charge, and the layer was put at the interface by hand. The potentials have no explicit long-range electrostatics. PET-MAD's energies favour large dipoles more than r²SCAN's do, so it probably exaggerates differences between layers. The slab's free faces can set its gap. The melt's height is fixed by an assumed volume for each oxide, which the added thickness mostly repeats.", "note": "This is one small glass. Its step scatters from glass to glass by 0.6 to 1.2 V, depending on the layer, so only the mean of many is a prediction. A state's shares are as the DFT code divides it among the atoms, and another division would give other shares.", "zero_of_the_shifts": "The blank only adds HfO₂ to HfO₂, which should shift nothing, yet its vacuum step lies 0.26 ± 0.05 V from that of the stack with no layer, for an unknown cause. So the zero of these shifts is unsure by about that much, and those from the blank were mostly more negative than the measured ones. This layer's mean shift is negative from the blank and positive from the stack with no layer, so the calculation doesn't show which way it moves a threshold.", "threshold_shift_of_all_cells_V": {"mean": -0.135, "standard_error": 0.084, "cells": 128, "mean_from_the_stack_with_no_layer": 0.13}, "r2SCAN": {"vacuum_step_hafnia_less_silica_eV": -1.179, "slab_gap_eV": 4.29, "highest_filled_state_shares": {"O": 0.94, "Si": 0.02, "Hf": 0.01, "Lu": 0.02, "Al": 0.01}, "lowest_empty_state_shares": {"O": 0.39, "Si": 0.0, "Hf": 0.61, "Lu": 0.0, "Al": 0.0}, "threshold_shift_V": -0.186, "largest_force_left_eV_per_angstrom": 0.091, "dopants": {"Al": {"effective_coordination_number": 4.45, "oxygen_bond_angstrom": 1.823, "share_of_its_oxygens_on_Si": 0.2, "share_of_its_oxygens_on_Hf": 0.73}, "Lu": {"effective_coordination_number": 5.43, "oxygen_bond_angstrom": 2.201, "share_of_its_oxygens_on_Si": 0.45, "share_of_its_oxygens_on_Hf": 0.6}}, "Si_O_Si_bridges": 41, "oxygens_on_one_Si": 13, "O_O_bonds": 0}, "structure_from_the_learned_potentials": {"cell_angstrom": [10.5, 10.5, 29.0], "elements": "O O O O O Si Si O Si Si Si Si O O O O O O Si O O O Si O Si Si O Si Si O O O O O O Si O O O O Si O O O O Si Si Si O O O Si Si Si O O O O O O O Si O O O Si O O Si Si O O Hf O O O Hf Hf O O O O Hf O O Hf O O Hf O Hf O O O Hf O O O O O Hf Hf O O O O O O O Hf O O O O O O O Hf Hf Hf Hf O O O O O Hf O O Hf Hf O O Hf Hf O O Hf Hf O Hf Hf O O O O O Lu Al O Lu O O Lu Al O O O Al Al O O O Lu", "tags": "00011101110100101100001110110011101000110001010010101100001001111000111112211211212111211122221112222112222221121112112221112222221211211211122111111111111111111111", "positions_angstrom": [[0.65, 7.372, 8.772], [7.923, 1.244, 9.001], [8.606, 9.774, 5.988], [3.472, 2.994, 13.704], [2.361, 0.459, 11.496], [7.487, 6.854, 10.257], [7.054, 9.508, 6.43], [6.441, 7.877, 10.973], [8.471, 2.719, 9.201], [4.963, 7.783, 11.703], [3.577, 5.791, 7.363], [3.579, 10.27, 12.293], [9.646, 9.429, 8.295], [1.666, 3.479, 5.436], [8.956, 7.588, 10.293], [0.365, 2.667, 7.534], [0.571, 4.135, 12.531], [1.642, 6.145, 11.108], [6.63, 6.561, 7.166], [2.725, 1.775, 7.057], [2.504, 6.864, 6.763], [7.392, 6.573, 8.61], [3.751, 4.326, 12.836], [10.432, 1.299, 11.055], [9.775, 6.429, 14.696], [6.426, 0.661, 8.738], [5.721, 0.676, 10.153], [6.703, 4.334, 12.191], [10.016, 9.482, 6.727], [9.395, 3.806, 5.663], [8.928, 3.469, 10.442], [7.228, 5.468, 11.108], [4.807, 0.876, 12.521], [0.58, 0.2, 6.544], [7.502, 0.886, 12.162], [1.262, 1.297, 7.547], [8.175, 3.65, 7.976], [7.003, 2.709, 5.736], [6.21, 2.969, 11.364], [4.242, 6.597, 10.826], [0.353, 3.848, 6.387], [1.536, 0.612, 8.976], [5.041, 6.431, 7.454], [5.305, 4.769, 12.957], [3.737, 4.37, 6.617], [1.195, 5.577, 12.568], [5.783, 1.675, 6.046], [3.136, 2.977, 6.052], [10.142, 4.925, 15.22], [4.432, 2.27, 5.319], [3.151, 9.644, 13.705], [7.929, 3.869, 6.389], [3.03, 5.62, 10.422], [1.059, 0.319, 10.545], [6.676, 9.743, 8.003], [6.801, 7.912, 6.261], [5.627, 1.62, 7.68], [6.175, 0.134, 5.604], [2.64, 5.421, 13.477], [0.434, 5.36, 7.004], [0.163, 8.031, 6.31], [10.138, 8.407, 9.514], [0.484, 9.281, 10.562], [6.774, 9.369, 17.203], [4.174, 9.132, 11.3], [0.928, 6.899, 7.217], [2.892, 5.455, 8.794], [7.207, 5.324, 6.279], [6.053, 1.355, 11.605], [2.848, 2.356, 15.051], [3.358, 4.224, 11.246], [0.313, 6.646, 13.417], [0.048, 2.496, 18.453], [1.586, 0.175, 21.668], [10.33, 8.28, 23.678], [6.822, 6.737, 19.957], [5.738, 0.349, 16.172], [3.333, 1.591, 22.152], [10.301, 6.664, 19.905], [1.632, 1.082, 17.909], [6.835, 0.222, 23.623], [5.233, 1.232, 18.074], [10.331, 6.84, 22.155], [3.798, 9.313, 19.05], [10.07, 4.15, 19.506], [8.47, 5.454, 19.31], [5.082, 7.954, 21.865], [1.868, 8.692, 17.922], [1.811, 10.237, 19.38], [6.845, 2.193, 16.324], [5.083, 9.428, 23.253], [8.594, 5.426, 21.669], [3.332, 0.222, 23.625], [8.579, 7.952, 21.867], [3.399, 2.398, 17.928], [3.375, 1.265, 19.927], [10.093, 2.378, 16.508], [6.829, 8.28, 23.681], [5.082, 2.706, 21.861], [6.834, 5.471, 23.624], [5.083, 4.177, 23.252], [1.388, 5.3, 19.574], [4.38, 9.301, 16.129], [10.335, 5.471, 23.628], [3.333, 5.473, 23.626], [3.333, 8.282, 23.679], [8.594, 0.174, 21.669], [1.585, 5.425, 21.669], [10.335, 0.22, 23.626], [10.433, 0.65, 15.51], [10.481, 1.266, 20.061], [8.583, 2.703, 21.866], [3.261, 6.166, 19.971], [10.357, 9.338, 19.465], [5.137, 7.172, 18.11], [1.582, 7.953, 21.868], [1.929, 3.509, 18.827], [0.013, 7.895, 17.909], [3.331, 6.842, 22.154], [6.83, 6.842, 22.155], [1.583, 9.427, 23.254], [8.1, 4.297, 17.6], [2.527, 3.546, 16.169], [1.602, 1.387, 14.751], [5.087, 0.179, 21.668], [10.334, 3.03, 23.676], [8.583, 9.426, 23.254], [6.831, 3.032, 23.678], [1.585, 2.703, 21.865], [1.585, 4.176, 23.253], [8.696, 0.03, 19.612], [3.335, 3.031, 23.678], [6.956, 9.355, 19.69], [5.132, 5.55, 19.471], [6.832, 1.593, 22.153], [4.762, 3.864, 18.336], [8.601, 1.626, 18.44], [8.586, 4.177, 23.253], [5.235, 0.023, 19.674], [6.798, 1.432, 20.084], [6.85, 2.758, 18.347], [10.334, 1.59, 22.152], [5.084, 5.427, 21.667], [6.842, 4.265, 19.761], [9.8, 9.746, 16.916], [3.959, 1.581, 15.974], [10.436, 7.389, 15.874], [8.259, 8.665, 15.711], [3.65, 8.226, 17.425], [7.847, 3.931, 13.258], [8.453, 3.513, 15.494], [9.112, 1.756, 14.256], [4.906, 7.642, 13.32], [9.623, 2.752, 12.295], [8.148, 0.35, 13.666], [8.398, 7.274, 17.989], [1.178, 6.099, 17.773], [3.168, 7.207, 15.859], [3.898, 8.35, 14.631], [6.773, 8.0, 18.485], [9.439, 9.81, 14.264], [6.891, 10.215, 14.692], [8.247, 6.84, 14.6], [1.774, 5.59, 15.804]]}, "structure_after_r2SCAN": {"cell_angstrom": [10.5, 10.5, 29.0], "elements": "O O O O O Si Si O Si Si Si Si O O O O O O Si O O O Si O Si Si O Si Si O O O O O O Si O O O O Si O O O O Si Si Si O O O Si Si Si O O O O O O O Si O O O Si O O Si Si O O Hf O O O Hf Hf O O O O Hf O O Hf O O Hf O Hf O O O Hf O O O O O Hf Hf O O O O O O O Hf O O O O O O O Hf Hf Hf Hf O O O O O Hf O O Hf Hf O O Hf Hf O O Hf Hf O Hf Hf O O O O O Lu Al O Lu O O Lu Al O O O Al Al O O O Lu", "tags": "00011101110100101100001110110011101000110001010010101100001001111000111112211211212111211122221112222112222221121112112221112222221211211211122111111111111111111111", "positions_angstrom": [[0.65, 7.372, 8.772], [7.923, 1.244, 9.001], [8.606, 9.774, 5.988], [3.611, 3.022, 13.492], [2.439, 0.501, 11.441], [7.554, 6.882, 10.223], [7.054, 9.508, 6.43], [6.56, 7.964, 10.905], [8.498, 2.708, 9.178], [5.074, 7.851, 11.578], [3.577, 5.791, 7.363], [3.65, 10.278, 12.213], [9.646, 9.429, 8.295], [1.666, 3.479, 5.436], [9.023, 7.585, 10.288], [0.365, 2.667, 7.534], [0.734, 4.27, 12.384], [1.83, 6.311, 11.049], [6.63, 6.561, 7.166], [2.725, 1.775, 7.057], [2.504, 6.864, 6.763], [7.392, 6.573, 8.61], [3.905, 4.395, 12.728], [10.473, 1.277, 11.056], [9.97, 6.565, 14.56], [6.426, 0.661, 8.738], [5.71, 0.722, 10.14], [6.807, 4.365, 12.132], [10.016, 9.482, 6.727], [9.395, 3.806, 5.663], [9.018, 3.485, 10.376], [7.297, 5.495, 11.052], [4.892, 0.856, 12.517], [0.58, 0.2, 6.544], [7.587, 0.906, 12.044], [1.262, 1.297, 7.547], [8.175, 3.65, 7.976], [7.003, 2.709, 5.736], [6.258, 2.995, 11.359], [4.416, 6.656, 10.672], [0.353, 3.848, 6.387], [1.536, 0.612, 8.976], [5.041, 6.431, 7.454], [5.445, 4.842, 12.924], [3.737, 4.37, 6.617], [1.366, 5.705, 12.465], [5.783, 1.675, 6.046], [3.136, 2.977, 6.052], [10.356, 5.068, 15.081], [4.432, 2.27, 5.319], [3.194, 9.593, 13.583], [7.929, 3.869, 6.389], [3.168, 5.702, 10.361], [1.112, 0.312, 10.54], [6.676, 9.743, 8.003], [6.801, 7.912, 6.261], [5.627, 1.62, 7.68], [6.175, 0.134, 5.604], [2.807, 5.493, 13.375], [0.434, 5.36, 7.004], [0.163, 8.031, 6.31], [10.175, 8.426, 9.512], [0.543, 9.28, 10.559], [6.948, 9.511, 17.064], [4.243, 9.174, 11.182], [0.928, 6.899, 7.217], [2.892, 5.455, 8.794], [7.207, 5.324, 6.279], [6.117, 1.373, 11.58], [3.025, 2.38, 14.845], [3.509, 4.307, 11.153], [0.514, 6.793, 13.299], [0.309, 2.606, 18.181], [1.845, 0.269, 21.363], [10.59, 8.374, 23.373], [7.065, 6.817, 19.684], [5.944, 0.432, 15.933], [3.592, 1.686, 21.847], [10.547, 6.758, 19.626], [1.871, 1.175, 17.629], [7.094, 0.316, 23.318], [5.462, 1.332, 17.817], [10.59, 6.934, 21.85], [4.032, 9.387, 18.829], [10.318, 4.258, 19.209], [8.706, 5.538, 19.03], [5.341, 8.049, 21.56], [2.091, 8.821, 17.663], [2.052, 10.347, 19.127], [7.067, 2.275, 16.082], [5.342, 9.522, 22.948], [8.853, 5.52, 21.364], [3.592, 0.316, 23.319], [8.839, 8.046, 21.562], [3.643, 2.472, 17.691], [3.624, 1.362, 19.639], [10.331, 2.493, 16.255], [7.088, 8.375, 23.376], [5.341, 2.8, 21.556], [7.093, 5.565, 23.319], [5.342, 4.272, 22.947], [1.64, 5.385, 19.297], [4.596, 9.372, 15.922], [10.595, 5.565, 23.323], [3.592, 5.567, 23.321], [3.593, 8.376, 23.374], [8.853, 0.269, 21.364], [1.844, 5.519, 21.364], [10.594, 0.314, 23.321], [10.629, 0.709, 15.345], [10.749, 1.346, 19.756], [8.842, 2.797, 21.561], [3.514, 6.268, 19.672], [10.635, 9.414, 19.286], [5.39, 7.27, 17.864], [1.841, 8.047, 21.563], [2.191, 3.61, 18.576], [0.256, 7.989, 17.74], [3.59, 6.936, 21.848], [7.089, 6.936, 21.85], [1.842, 9.522, 22.949], [8.295, 4.421, 17.334], [2.714, 3.581, 15.945], [1.794, 1.405, 14.543], [5.347, 0.273, 21.363], [10.594, 3.125, 23.371], [8.842, 9.52, 22.949], [7.09, 3.126, 23.372], [1.845, 2.797, 21.559], [1.844, 4.271, 22.948], [8.97, 0.11, 19.264], [3.594, 3.125, 23.373], [7.232, 9.423, 19.504], [5.375, 5.632, 19.182], [7.091, 1.687, 21.848], [5.009, 3.953, 18.06], [8.854, 1.786, 18.206], [8.845, 4.271, 22.948], [5.518, 0.077, 19.379], [7.032, 1.516, 19.785], [7.061, 2.854, 18.1], [10.593, 1.684, 21.847], [5.343, 5.522, 21.362], [7.091, 4.352, 19.513], [9.907, 9.919, 16.85], [4.176, 1.641, 15.734], [10.575, 7.578, 15.711], [8.448, 8.735, 15.58], [3.874, 8.306, 17.228], [7.996, 3.977, 13.149], [8.656, 3.603, 15.303], [9.302, 1.792, 14.082], [5.04, 7.68, 13.183], [9.807, 2.851, 12.206], [8.374, 0.372, 13.477], [8.615, 7.392, 17.744], [1.424, 6.219, 17.53], [3.385, 7.25, 15.722], [4.062, 8.382, 14.489], [7.007, 8.093, 18.284], [9.665, 9.857, 14.124], [7.117, 10.238, 14.507], [8.434, 6.926, 14.427], [2.003, 5.622, 15.599]]}, "run_times": ["melt and quench of 2 cells with the learned potential PET-MAD, 64 runs (164 atoms): 1,995 to 9,779 s each on 4 vCPUs (AMD EPYC, Intel Xeon).", "r²SCAN relaxation, 128 runs (164 atoms): 112 to 1,323 s each on 16 vCPUs (AMD EPYC, Intel Xeon).", "HSE06 single point, 4 runs (164 atoms): 465 to 847 s each on 16 vCPUs (AMD EPYC, Intel Xeon)."]}